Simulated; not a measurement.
{"formula": "Sr2Ag6P5", "space_group": "I4/mmm", "property": "relaxed structure and formation energy", "method": {"name": "r²SCAN", "program": "dft", "known_error": "On compounds other than oxides and halides in our tests, it missed measured formation enthalpies by 0.06 eV per atom and volumes by 1.6% on average. Its competing phases and elements may have used any of our builds. Put on one zero, their energies agreed within 0.13 meV per atom in nine of ten, but about one magnetic run in fifty ended in another state."}, "notes": ["A learned potential took the relaxation's first steps, and DFT finished it. No distortion of lower symmetry was looked for, except any that an order of spins or orbitals brings, so the crystal may be unstable against one.", "The hull is built from a list of measured and predicted phases of these elements, in the same method. Most of those were relaxed by a learned potential and then loosely by DFT, which in a few left the potential's cell as it was.", "In our tests the cohesive energies of 22 transition metals missed by 0.4 eV per atom on average, and a compound carries its elements' errors in proportion.", "The states at the Fermi level are averaged over about 0.1 eV.", "A label such as Ag1 counts that element's sites, in the structure's order.", "The formation energy is relative to fcc Sr (ferromagnetic in r²SCAN, unlike the real metal; the moments lower that metal by about 8 meV per Sr atom), fcc Ag and black P (measured enthalpies usually start from red P or else from white P, which lies higher).", "Our list of phases has no other structure of this formula, so none was compared."], "structure": {"cell": {"a": 4.341, "c": 27.242}, "sites": [["Sr", "4e", 0, 0, 0.1496], ["Ag", "4d", 0, 0.5, 0.25], ["Ag", "8g", 0, 0.5, 0.0543], ["P", "2a", 0, 0, 0], ["P", "4e", 0, 0, 0.3055], ["P", "4e", 0, 0, 0.3874]], "relaxed_in": "r²SCAN", "before_relaxation": {"source": "a guess, made by putting other elements into another crystal's structure, and relaxing or resizing it with learned potentials", "space_group": "I4/mmm", "cell": {"a": 4.354, "c": 27.174}, "sites": [["Sr", "4e", 0, 0, 0.1496], ["Ag", "4d", 0, 0.5, 0.25], ["Ag", "8g", 0, 0.5, 0.0546], ["P", "2a", 0, 0, 0], ["P", "4e", 0, 0, 0.3055], ["P", "4e", 0, 0, 0.3868]]}}, "values": {"formation_energy_eV_per_atom": -0.383, "energy_above_hull_meV_per_atom": 81, "cohesive_energy_eV_per_atom": 3.29, "band_gap_eV": 0.0, "states_at_fermi_level_per_eV_per_atom": 0.19, "unenhanced_sommerfeld_coefficient_mJ_per_K2_per_mol_of_atoms": 0.44, "density_g_per_cm3": 6.32, "volume_Å3_per_atom": 19.75, "magnetic_order": "none", "dimensions_of_bonding": 3, "is_polar": false, "nearest_neighbours_Å": {"P–P": 2.23, "Ag–P": 2.63, "Sr–P": 3.23}, "neighbours": {"Sr": "8 P (4 at 3.23 and 4 at 3.30 Å) and 4 Ag at 3.38 Å", "Ag1": "4 P at 2.65 Å and 4 Ag at 3.07 Å [AgP₄ tetrahedron]", "Ag2": "4 P (2 at 2.63 and 2 at 2.69 Å), 5 Ag (1 at 2.96 and 4 at 3.07 Å) and 2 Sr at 3.38 Å [AgP₄ tetrahedron]", "P1": "8 Ag at 2.63 Å", "P2": "1 P at 2.23 Å, 4 Ag at 2.65 Å and 4 Sr at 3.30 Å", "P3": "1 P at 2.23 Å, 4 Ag at 2.69 Å and 4 Sr at 3.23 Å"}, "lowest_mixture_of_other_formulas": [{"formula": "SrP3", "space_group": "C2/m", "share_of_atoms": 0.462, "formation_energy_eV_per_atom": -0.784, "structure_is_from": "the Materials Project"}, {"formula": "Ag", "share_of_atoms": 0.423}, {"formula": "SrAgP", "space_group": "P6_3/mmc", "share_of_atoms": 0.115, "formation_energy_eV_per_atom": -0.89, "structure_is_from": "the Materials Project"}], "energy_above_that_mixture_meV_per_atom": 81}, "notes_on_the_results": {"notes": ["Through its 8 P, Sr shares faces with 4 Sr, edges with 4 Sr and 8 Ag, and corners with 16 Ag. Through its 4 P, Ag1 shares edges with 4 Sr and 4 Ag, and corners with 8 Sr and 4 Ag (Ag–P–Ag 110°). Through its 4 P, Ag2 shares edges with 2 Sr and 5 Ag, and corners with 4 Sr and 10 Ag (Ag–P–Ag 108 to 180°).", "The relaxed crystal is itself among the listed phases, one built by analogy with a form of Sr₂Cu₆P₅.", "No lower state came from starting with parallel spins."]}, "run_times": {"relaxation_and_ground_state": ["The learned potential PET-MAD, first guess at the structure, which DFT may not use (13 atoms): 13 s on 4 vCPUs (AMD EPYC).", "r²SCAN single point, 5 runs (13 atoms): from 9 s (128 k-points, light settings) to 29 s (400 k-points) on 4 vCPUs, summing to 86 s.", "r²SCAN relaxation (13 atoms, 144 k-points, 4 steps): 5 s on 16 vCPUs (AMD EPYC).", "r²SCAN single point with band energies (13 atoms, 243 k-points, bands at 127 k-points): 11 s on 16 vCPUs (AMD EPYC).", "Together these used 11 vCPU-minutes."]}}